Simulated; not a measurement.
{"formula": "DyNiBi", "space_group": "F-43m", "property": "surface energy and band edges", "of": {"face": "(1 0 0)", "termination": "half a plane of Ni, with DyBi at 1.61 Å beneath it as cut"}, "method": {"name": "r²SCAN on a slab, with HSE06 for the band edges that are marked so", "program": "our DFT code", "known_error": "In our tests on ten faces, ionisation energies were on average 0.4 eV off in HSE06 and 0.8 in r²SCAN, and up to 1.1 and 1.7 too low (MgO), and seven faces' affinities 0.3 and 0.4 eV off on average, and up to 0.9 and 1.2; the surface energy is untested."}, "notes": ["The slab has no spin, so any moment that Ni would take up at the face is left out.", "The band edges given are the crystal's own.", "The surface stress is rough: in our test on one face of a metal, it went from 0.8 to 1.9 N/m with the mesh and the thickness.", "The cut leaves half of one plane on each side, and a face that ends in a whole plane can have very different values.", "The cut breaks 9.7 Dy–Bi (3.21 Å), 9.7 Dy–Ni (2.78 Å) and 9.7 Ni–Bi (2.78 Å) bonds per nm², for the two new faces together.", "The band edges leave out the 4f levels of Dy, which may really lie in the gap and set the ionisation energy or the affinity.", "The slab is bare and stoichiometric. A learned potential (PET-OMat) chose its cut and starting positions, from which r²SCAN relaxed it, with its middle held. A reconstruction may have been missed.", "The remaining notes are on the crystal's structure and ground state.", "Dy is calculated as trivalent, with its 4f electrons held in the core, so their moment and levels are left out. Its PAW file is pslibrary's, regenerated with an added f projector that was set by agreement with VASP.", "Without spin–orbit coupling, the gap in r²SCAN of a compound of Pb, Bi or Po can be far wider than the real one, as it is in PbTe and Bi₂Te₃.", "The ground state's values with spin–orbit coupling are our DFT code's without it, plus the changes that VASP finds in r²SCAN, since our DFT code can't add it with our PAW files that hold 4f electrons in the core."], "caution": "Some of these results are doubtful; see the notes after them.", "structure": {"cell": {"a": 6.428}, "sites": [["Dy", "4a", 0, 0, 0], ["Ni", "4c", 0.25, 0.25, 0.25], ["Bi", "4b", 0.5, 0.5, 0.5]], "relaxed_in": "r²SCAN", "starting_structure": "a calculated one from the Materials Project", "slab": {"atoms": 42, "thickness_A": 22.5, "surface_cell": {"a": 6.43, "b": 6.43, "gamma": 90.0}}}, "values": {"surface_energy_J_per_m2": 1.21, "ionisation_energy_eV": 3.67, "electron_affinity_eV": 3.35, "ionisation_energy_hse06_eV": 3.65, "electron_affinity_hse06_eV": 3.34, "work_function_eV": 3.4, "gap_at_face_eV": 0.0, "tensile_surface_stress_averaged_over_directions_N_per_m": 0.0, "outer_atoms_move_out_from_slab_middle_A": {"Ni": -0.48}}, "ground_state": {"method": "r²SCAN", "program": "our DFT code", "energy_above_hull_meV_per_atom": 0, "magnetic_order_without_4f_moments": "none"}, "notes_on_the_results": {"notes": ["The face has states of its own at the Fermi level. Moments or a larger reconstruction could open a gap and lower the energy.", "HSE06 was run on a mesh that is coarse for a slab with no gap, so its band edges are less sure.", "The values leave out spin–orbit coupling, which takes the crystal's gap from 0.32 to 0.26 eV, and can move both band edges.", "Another cut of this face gives 1.24 J/m², as the mean of its two sides.", "The remaining notes are on the crystal's structure and ground state.", "The ground state's band edges weren't searched for again with spin–orbit coupling, so its gap with that may be too wide."]}, "run_times": {"this_property": ["The learned potential PET-OMat, first guess at the structure, which DFT may not use (3 atoms): 9 s on 4 vCPUs (AMD EPYC).", "The learned potential PET-OMat, screening and relaxations of candidate slabs, 3 runs (at most 128 atoms): from 16 s (1 face) to 85 s (8 faces) on 16 vCPUs, summing to 2.0 min.", "Our DFT code, r²SCAN relaxation in a fixed cell, 11 runs (cell with vacuum): from 14 s (15 atoms, 25 k-points, 5 steps) to 54 s (30 atoms, 36 k-points, 2 steps) on 16 vCPUs (AMD EPYC), summing to 5.6 min.", "Our DFT code, r²SCAN relaxation in a fixed cell (12 atoms, 25 k-points, cell with vacuum, 4 steps): 26 s on 4 vCPUs (AMD EPYC).", "Our DFT code, r²SCAN single point, 9 runs (cell with vacuum): from 26 s (18 atoms, 144 k-points) to 88 s (42 atoms, 81 k-points) on 16 vCPUs (AMD EPYC), summing to 7.5 min.", "Our DFT code, r²SCAN single point, 13 runs: from 15 s (3 atoms, 539 k-points) to 96 s (3 atoms, 3,132 k-points) on 4 vCPUs (AMD EPYC), summing to 10 min.", "Our DFT code, r²SCAN single point with band energies, 3 runs (cell with vacuum): from 59 s (21 atoms, 144 k-points, bands at 28 k-points) to 2.0 min (42 atoms, 81 k-points, bands at 16 k-points) on 16 vCPUs (AMD EPYC), summing to 4.4 min.", "Our DFT code, r²SCAN single point with band energies, 2 runs (3 atoms, bands at 1 k-point): 6 s (6×6×6 k-mesh) and 6 s (7×7×7 k-mesh) on 4 vCPUs (AMD EPYC).", "Our DFT code, HSE06 single point, 5 runs: from 10 s (3 atoms, 6×6×6 k-mesh) to 64 min (30 atoms, 16 k-points, cell with vacuum) on 16 vCPUs (AMD EPYC), summing to 88 min.", "Together these used 29 vCPU-hours.", "These runs were for 4 cuts of its faces together."]}}